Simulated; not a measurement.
{"formula": "MnVI4", "space_group": "P2/m", "property": "effective masses", "method": {"name": "r²SCAN+U+rVV10 without spin–orbit coupling or phonons, as the bare bands' conductivity masses, averaged over each edge's carriers at 300 K", "program": "The DFT code and BoltzTraP2 26.3.1"}, "notes": ["The layers lie in the ab plane.", "A carrier's mass is the harmonic mean over directions.", "The distance to the next band is the least at one k-point, among the states within 0.1 eV of the edge.", "Spin–orbit coupling on its heavy atoms can change the masses markedly.", "The moments are held in their order, which a real crystal may have lost at 300 K. Another order, even of nearly the same energy, can halve or double a heavy mass.", "Values are capped at 50 mₑ. A heavier mass is only rough, and the interpolation's noise can make it far too light.", "These masses can depend strongly on the U, and with the same U two codes differed by a quarter in one of our tests. Real carriers in such a crystal may hop as small polarons, which are left out.", "The remaining notes are on the crystal's structure and ground state.", "In our tests on five chlorides and bromides, the gap in r²SCAN with a U was up to 1.5 eV too narrow.", "r²SCAN+U+rVV10 can choose the wrong magnetic order, or give one to a crystal that really has none."], "caution": "Some of these results are doubtful; see the notes after them.", "values": {"electron_mass_mₑ": 1.8, "electron_masses_by_direction_mₑ": {"along b": 0.61, "at 7° from [101]": 29, "at 10° from [10−1]": "over 50"}, "electron_mass_within_layers_mₑ": 1.2, "electron_density_of_states_mass_mₑ": 5.0, "effective_density_of_conduction_states_at_300_K_per_cm3": 2.8e+20, "distance_to_the_next_conduction_band_of_its_spin_eV": 0.05, "hole_mass_mₑ": 4.0, "hole_masses_by_direction_mₑ": {"along b": 1.6, "at 2° from [10−1]": 13, "along [101]": 25}, "hole_mass_within_layers_mₑ": 2.9, "hole_density_of_states_mass_mₑ": 7.4, "effective_density_of_valence_states_at_300_K_per_cm3": 5e+20, "distance_to_the_next_valence_band_of_its_spin_eV": 0.0}, "structure": {"cell": {"a": 7.118, "b": 4.121, "c": 6.8, "beta": 89.97}, "sites": [["Mn", "1a", 0, 0, 0], ["V", "1e", 0.5, 0.5, 0], ["I", "2m", 0.3376, 0, 0.2393], ["I", "2n", 0.1709, 0.5, 0.7562]], "relaxed_in": "r²SCAN+U+rVV10 (U = 1.7 eV on Mn and 1 eV on V)", "starting_structure": "a calculated one from the Alexandria database"}, "ground_state": {"method": "r²SCAN+U+rVV10", "program": "dft", "energy_above_hull_meV_per_atom": 0, "magnetic_order": "antiferromagnetic"}, "notes_on_the_results": {"notes": ["Electrons: 0.61 mₑ along b, 29.1 at 7° from [101] and 82 at 10° from [10−1], with a harmonic mean of 1.79. Within the layers the mass runs from 0.61 mₑ along b to 37.8 along a, with a harmonic mean of 1.21. Their density-of-states mass, with all bands and valleys, is 5.00 mₑ. At the edge's own wavevector, the next band of its spin lies 0.12 eV higher. Among the states within 0.1 eV of the edge, that vertical distance falls to about 0.05 eV.", "The magnetic cell is twice as large as the crystal's primitive cell. That folds the bands, so the next band can be the same one, brought from another wavevector.", "The remaining notes are on the crystal's structure and ground state.", "In its magnetic order, a distortion shifts atoms by up to 0.01 Å, which is averaged out in the structure that is given."], "on_the_method": {"known_error": "We have no test on magnets or on bands as narrow as its holes', whose masses depend strongly on the functional and the U, and whose real carriers often hop as small polarons."}}, "run_times": {"this_property": ["r²SCAN+U+rVV10 single point with band energies, 7 runs (12 atoms, 90 k-points, spin-polarised): from 19 s (bands at 2 k-points) to 2.7 min (bands at 320 k-points) on 16 vCPUs, summing to 10 min.", "BoltzTraP2, band interpolation and Boltzmann transport (12 atoms, 16 bands, 765 irreducible k-points): 27 s on 4 vCPUs (AMD EPYC).", "Together these used 2.8 vCPU-hours."]}}